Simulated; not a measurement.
{"formula": "Cs2UO2Se2", "space_group": "C2/m", "property": "refractive index and optical absorption", "method": {"name": "r²SCAN+rVV10 by independent particles, moved to HSE06's gap, without excitons, local fields, phonons or spin–orbit coupling", "program": "dft", "known_error": "In our tests on 54 crystals with direct gaps over 1.2 eV, it missed the refractive index measured below the gap by 3% on average, while Abbe numbers were about a quarter too high, and absorption near the edge was often only half the measured."}, "notes": ["With an empty 5f shell, the real absorption can begin far under HSE06's gap. UO₃'s begins about 1 eV under it (Wei et al., Chem. Sci. 16, 6744, 2025), and uranyl salts absorb from 2.5 eV (Skrodzki et al., Sci. Rep. 8, 11629, 2018), though our HSE06 gives UO₂F₂ a gap of 5.0 eV. If p, d or f levels of uranium form a band edge, spin–orbit coupling mixes them, which can brighten a weak or forbidden transition, though not one that parity forbids, and can shrink the spread between polarisations. r²SCAN+rVV10 misplaces the f levels of uranium, so the transitions from or to them are unreliable.", "The onsets share the error of HSE06's gap. In our three tests on gaps that end in an empty f level, HSE06 without spin–orbit coupling lay 0 to 1.1 eV above the measured optical gap.", "Coordinates of k are in the reciprocal axes of the conventional cell.", "The remaining notes are on the crystal's structure and ground state.", "The gap in r²SCAN+rVV10 is typically 20 to 30% too narrow, by our tests.", "With spin–orbit coupling a gap in r²SCAN+rVV10 is usually too narrow, so it needn't be nearer the real one than the gap without."], "caution": "Some of these results are doubtful; see the notes after them.", "structure": {"cell": {"a": 13.687, "b": 4.272, "c": 8.036, "beta": 119.86}, "sites": [["Cs", "4i", 0.1784, 0, 0.7001], ["U", "2a", 0, 0, 0], ["O", "4i", 0.1475, 0, 0.0634], ["Se", "4i", 0.4581, 0, 0.7366]], "relaxed_in": "r²SCAN+rVV10", "starting_structure": "a guess, made by putting other elements into another crystal's structure, and relaxing or resizing it with learned potentials"}, "values": {"refractive_index_at_long_wavelengths": 2.13, "electronic_permittivity": 4.55, "refractive_index_at_589_nm": 2.4, "refractive_index_at_589_nm_by_polarisation": {"at 19° from a": 2.02, "at 11° from c": 2.34, "along b": 2.78}, "birefringence_at_long_wavelengths": 0.369, "birefringence_at_589_nm": 0.754, "abbe_number": null, "onset_of_direct_absorption_at_1_per_μm_eV": 2.38, "onset_above_band_gap_eV": 0.07, "onset_of_direct_absorption_at_10_per_μm_eV": 2.52, "direct_absorption_at_589_nm_per_μm": 0, "efficiency_of_an_ideal_solar_cell_0.5_μm_thick_by_direct_absorption_percent": 14.4}, "ground_state": {"method": "r²SCAN+rVV10", "program": "dft", "energy_above_hull_meV_per_atom": 0, "magnetic_order": "none"}, "notes_on_the_results": {"notes": ["Every transition is moved up by 0.91 eV, which makes the least direct gap 2.36 eV, as in HSE06. The band gap in HSE06 is 2.31 eV, and without phonons nothing is absorbed between the two.", "The transition across r²SCAN+rVV10's least direct gap, at the zone-boundary point k = (0, 0, 0.5), is weak: its Kane energy 2|p|²/m is 0.01 eV, as a mean over polarisations. The first transition at that point whose mean Kane energy is 1 eV or more lies 2.39 eV higher.", "Some polarisation reaches 1 per μm at 2.37 eV, and at 2.49 eV all of them do, a spread of 0.12 eV. The first polarisation lies along c and the last perpendicular to the bc plane, 86° apart.", "Up to 9 eV, the mean ε₂, smoothed by 0.1 eV, has 5 peaks, of which the lowest in energy and the most prominent are 5.2 at 2.9 eV, 2.9 at 3.6 eV, 2.6 at 4.4 eV and 7.8 at 8.3 eV.", "The mean index rises by 0.4366 from 656 to 486 nm, for an Abbe number of 3.2, which doesn't count, since the crystal absorbs at or near those wavelengths.", "Sunlight (AM1.5G) offers 8.9 mA/cm² above the band gap of 2.31 eV, of which a film 500 nm thick on a mirror, with no reflection at its front, absorbs 7.8 by direct transitions. With only the radiative loss of a perfect absorber with that gap, a film's efficiency would be 14.4%.", "Spin–orbit coupling, which is left out, narrows the least direct gap by 0.35 eV, and may move the onsets by as much. The absorption at 589 nm could then be much stronger. A solar cell's efficiency could be far from this one."]}, "run_times": {"this_property": ["HSE06 single point with band energies (7 atoms, 80 k-points, bands at 3 k-points): 83 s on 16 vCPUs (AMD EPYC).", "r²SCAN+rVV10 single point with independent-particle optics (7 atoms, 96 k-points, 48-point k-mesh for the optics, 87 bands, k·p interpolation between the k-points): 50 s on 4 vCPUs (Intel Xeon).", "r²SCAN+rVV10 single point with independent-particle optics (7 atoms, 96 k-points, 1 k-point for the optics, 24 empty bands): 18 s on 4 vCPUs (AMD EPYC).", "Together these used 27 vCPU-minutes."]}}